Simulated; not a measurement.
{"material": "amorphous SiO₂/largely crystalline HfO₂ with an oxide layer of 50% Pb and 50% Sr", "family": "dipole layers between amorphous silica and largely crystalline hafnia", "design": {"dopant": "Sr", "codopant": "Pb", "share": 50}, "added_cations_1e14_per_cm2": {"Pb": 3.63, "Sr": 3.63}, "method": "Learned potentials made this structure. NEP89 quenched the two films, and PET-MAD relaxed them, and then, with every mass set to 25 u, melted the middle of the stack at 5000 K, held it at 3200 K for 4.5 ps, cooled it to 1400 K in 9 ps and then to 100 K, and relaxed it. r²SCAN at 500 eV (PAW, Γ point, dipole correction) then relaxed it for up to 12 steps, towards 0.12 eV/Å. Atoms tagged 0 stayed where the potentials put them, and those tagged 2 moved as one body. The undoped stacks' and crystalline oxides' values were calculated beforehand in the DFT code, with the same PAW files. A threshold shift is the vacuum step of a blank, which is the same stack with a layer of HfO₂, less this stack's.", "check_against_measurements": "This method missed its check: for six elements, differences between mean shifts were 0.32 V off, where 0.25 was allowed and predicting no change gives 0.44. That supports a large change's direction, and not its size. The other quantities are unchecked. No measured shift was compared for Pb. Measured with Sr alone, in other stacks: the most negative of five caps of unknown dose (Kirsch et al., Applied Physics Letters, 2008), whose shifts were 0.25 to 0.6 V in size (Sivasubramani et al., VLSI Symposium 2007).", "limits": "There is no silicon channel, gate metal or fixed charge, and the layer was put at the interface by hand. The potentials have no explicit long-range electrostatics. PET-MAD's energies favour large dipoles more than r²SCAN's do, so it probably exaggerates differences between layers. The slab's free faces can set its gap. The melt's height is fixed by an assumed volume for each oxide, which the added thickness mostly repeats.", "note": "This is one small glass. Its step scatters from glass to glass by 0.6 to 1.2 V, depending on the layer, so only the mean of many is a prediction. A state's shares are as the DFT code divides it among the atoms, and another division would give other shares.", "zero_of_the_shifts": "The blank only adds HfO₂ to HfO₂, which should shift nothing, yet its vacuum step lies 0.26 ± 0.05 V from that of the stack with no layer, for an unknown cause. So the zero of these shifts is unsure by about that much, and those from the blank were mostly more negative than the measured ones.", "threshold_shift_of_all_cells_V": {"mean": -1.064, "standard_error": 0.081, "cells": 126, "mean_from_the_stack_with_no_layer": -0.791}, "r2SCAN": {"vacuum_step_hafnia_less_silica_eV": 0.212, "slab_gap_eV": 2.526, "highest_filled_state_shares": {"Si": 0.0, "O": 0.94, "Hf": 0.06, "Pb": 0.0, "Sr": 0.0}, "lowest_empty_state_shares": {"Si": 0.02, "O": 0.35, "Hf": 0.0, "Pb": 0.62, "Sr": 0.01}, "threshold_shift_V": -1.372, "largest_force_left_eV_per_angstrom": 0.082, "dopants": {"Pb": {"effective_coordination_number": 2.97, "oxygen_bond_angstrom": 2.33, "share_of_its_oxygens_on_Si": 0.71, "share_of_its_oxygens_on_Hf": 0.36}, "Sr": {"effective_coordination_number": 5.39, "oxygen_bond_angstrom": 2.493, "share_of_its_oxygens_on_Si": 0.8, "share_of_its_oxygens_on_Hf": 0.35}}, "Si_O_Si_bridges": 41, "oxygens_on_one_Si": 15, "O_O_bonds": 0}, "structure_from_the_learned_potentials": {"cell_angstrom": [10.5, 10.5, 30.0], "elements": "Si Si O O Si O Si O Si Si O O O O O O Si O O Si O O Si O O O O O Si O O O O Si O O Si Si O O Si O Si Si O O Si Si O O O O O O Si O O O O O O O Si O O Si O Si Si O O Si O O O O O O Hf O Hf O O O Hf O O O O O O O Hf O O Hf O O O Hf O Hf Hf Hf Hf O Hf O Hf Hf O Hf O O O O O Hf O O Hf Hf O O Hf Hf O O O O O O O O O Hf Hf O O O Hf O Hf Hf Pb O Pb O Sr O O O Sr O O O Pb Pb Sr Sr", "tags": "0101000011100001110111100100111111100110000111000101011000111001111011102221111221112111112212221111212212212112212121122121211112111222112111121111111111111111", "positions_angstrom": [[4.026, 0.804, 6.332], [9.185, 7.136, 11.142], [7.85, 9.579, 5.486], [7.894, 6.689, 10.148], [6.425, 9.243, 6.244], [7.815, 1.216, 8.7], [9.622, 6.257, 6.162], [5.628, 2.714, 8.98], [4.493, 7.69, 11.142], [2.704, 2.381, 10.996], [9.392, 6.491, 19.942], [0.784, 2.546, 5.642], [5.471, 4.987, 5.693], [0.204, 5.222, 5.461], [9.85, 6.064, 7.78], [5.373, 7.558, 9.719], [6.787, 1.952, 9.826], [1.8, 9.514, 9.312], [6.724, 6.075, 7.754], [6.468, 6.438, 9.315], [10.475, 4.585, 9.996], [3.488, 3.682, 10.296], [6.836, 4.924, 15.771], [9.876, 7.841, 5.815], [8.093, 5.905, 5.652], [4.8, 9.202, 11.641], [2.8, 4.302, 5.581], [1.184, 4.244, 7.654], [8.681, 9.933, 11.764], [6.054, 0.816, 10.709], [1.554, 6.577, 8.878], [1.906, 1.92, 9.499], [1.657, 10.248, 16.561], [4.683, 3.984, 9.259], [5.743, 5.069, 9.895], [3.598, 0.368, 7.866], [8.024, 10.09, 8.61], [1.596, 7.93, 9.821], [4.997, 6.625, 12.232], [4.524, 2.376, 6.176], [1.084, 0.961, 5.945], [5.212, 10.276, 5.86], [9.383, 9.387, 6.056], [0.581, 1.176, 12.781], [7.509, 6.158, 16.61], [4.722, 0.803, 13.191], [1.238, 4.073, 6.042], [2.177, 0.593, 8.655], [4.113, 4.438, 7.833], [7.691, 0.156, 12.737], [6.049, 7.687, 5.846], [2.861, 7.63, 10.838], [2.629, 0.649, 5.464], [8.365, 9.735, 10.144], [3.328, 1.57, 13.612], [6.734, 9.429, 7.846], [9.28, 9.691, 7.661], [1.032, 0.646, 7.532], [0.088, 7.724, 10.539], [3.51, 0.929, 10.914], [0.826, 4.905, 14.896], [10.432, 10.447, 5.363], [4.257, 4.004, 6.276], [10.174, 0.186, 11.819], [9.316, 5.93, 12.219], [1.002, 5.969, 16.101], [10.29, 1.744, 14.057], [0.467, 5.274, 8.674], [4.836, 0.29, 11.629], [8.72, 8.34, 12.17], [2.573, 6.47, 16.213], [6.55, 6.152, 6.159], [5.511, 9.78, 23.825], [7.977, 8.361, 22.482], [2.961, 9.904, 23.938], [3.401, 1.185, 18.337], [7.194, 1.029, 17.575], [0.258, 1.164, 21.944], [0.117, 4.816, 19.585], [10.484, 9.932, 23.981], [9.813, 1.357, 23.628], [4.164, 6.518, 19.896], [0.248, 8.189, 21.916], [1.456, 6.448, 20.088], [9.58, 4.695, 23.495], [0.845, 5.432, 17.679], [3.537, 2.971, 20.644], [6.428, 4.846, 18.828], [0.755, 2.915, 19.974], [0.251, 4.778, 21.817], [3.072, 6.561, 23.866], [8.001, 4.509, 22.311], [10.282, 1.109, 19.856], [0.576, 3.02, 23.775], [8.446, 6.387, 23.956], [6.732, 9.965, 22.255], [1.243, 8.225, 18.215], [9.189, 9.787, 20.298], [5.442, 4.889, 21.857], [2.743, 6.511, 18.357], [5.54, 1.305, 22.019], [2.638, 9.826, 18.427], [4.216, 8.244, 23.376], [1.906, 3.016, 22.249], [10.44, 9.16, 16.696], [2.728, 8.27, 21.962], [1.617, 9.967, 22.332], [9.977, 0.344, 17.983], [4.268, 1.057, 23.629], [7.477, 2.944, 18.434], [6.446, 10.162, 20.199], [9.638, 8.036, 23.533], [0.386, 6.447, 23.837], [5.396, 8.363, 21.794], [2.806, 4.809, 22.021], [3.91, 9.829, 20.076], [5.793, 1.748, 24.637], [4.714, 4.529, 19.93], [8.942, 4.385, 18.608], [8.663, 2.967, 24.337], [6.942, 6.336, 22.438], [7.746, 6.42, 18.673], [8.051, 0.877, 22.907], [5.655, 2.605, 19.271], [4.335, 4.944, 23.53], [7.847, 10.037, 18.698], [3.474, 4.633, 18.328], [9.148, 8.335, 18.117], [3.853, 8.262, 18.068], [3.492, 3.021, 23.7], [6.827, 6.862, 20.445], [3.229, 2.084, 15.116], [9.081, 9.619, 15.351], [5.564, 6.773, 23.813], [2.746, 1.152, 22.108], [1.699, 6.471, 22.268], [4.441, 1.294, 20.149], [1.308, 10.028, 20.129], [6.024, 4.3, 24.317], [3.241, 2.839, 12.571], [10.426, 8.225, 19.787], [7.061, 3.466, 16.473], [5.245, 8.253, 19.741], [6.853, 2.814, 23.397], [0.819, 4.904, 12.556], [2.018, 0.592, 13.295], [1.135, 1.933, 16.158], [7.738, 2.89, 10.681], [4.554, 2.895, 16.925], [0.072, 7.277, 15.797], [6.698, 8.315, 18.339], [5.191, 5.015, 15.659], [8.501, 7.29, 14.554], [1.033, 2.378, 11.687], [8.467, 1.819, 19.796], [7.451, 5.046, 14.29], [3.742, 5.774, 14.282], [8.047, 1.024, 14.789], [7.0, 4.774, 12.055], [9.947, 2.3, 9.705]]}, "structure_after_r2SCAN": {"cell_angstrom": [10.5, 10.5, 30.0], "elements": "Si Si O O Si O Si O Si Si O O O O O O Si O O Si O O Si O O O O O Si O O O O Si O O Si Si O O Si O Si Si O O Si Si O O O O O O Si O O O O O O O Si O O Si O Si Si O O Si O O O O O O Hf O Hf O O O Hf O O O O O O O Hf O O Hf O O O Hf O Hf Hf Hf Hf O Hf O Hf Hf O Hf O O O O O Hf O O Hf Hf O O Hf Hf O O O O O O O O O Hf Hf O O O Hf O Hf Hf Pb O Pb O Sr O O O Sr O O O Pb Pb Sr Sr", "tags": "0101000011100001110111100100111111100110000111000101011000111001111011102221111221112111112212221111212212212112212121122121211112111222112111121111111111111111", "positions_angstrom": [[4.026, 0.804, 6.332], [9.191, 7.141, 11.126], [7.85, 9.579, 5.486], [7.886, 6.699, 10.139], [6.425, 9.243, 6.244], [7.815, 1.216, 8.7], [9.622, 6.257, 6.162], [5.628, 2.714, 8.98], [4.497, 7.689, 11.102], [2.71, 2.367, 10.984], [9.375, 6.576, 19.841], [0.784, 2.546, 5.642], [5.471, 4.987, 5.693], [0.204, 5.222, 5.461], [9.85, 6.064, 7.78], [5.354, 7.554, 9.669], [6.791, 1.95, 9.819], [1.802, 9.512, 9.3], [6.724, 6.075, 7.754], [6.464, 6.437, 9.312], [10.459, 4.574, 9.979], [3.481, 3.682, 10.291], [6.802, 5.0, 15.686], [9.876, 7.841, 5.815], [8.093, 5.905, 5.652], [4.811, 9.194, 11.6], [2.8, 4.302, 5.581], [1.184, 4.244, 7.654], [8.69, 9.937, 11.758], [6.064, 0.803, 10.682], [1.552, 6.574, 8.87], [1.913, 1.928, 9.48], [1.667, 10.3, 16.424], [4.681, 3.982, 9.262], [5.74, 5.069, 9.886], [3.598, 0.368, 7.866], [8.024, 10.09, 8.61], [1.598, 7.929, 9.81], [5.024, 6.626, 12.178], [4.524, 2.376, 6.176], [1.084, 0.961, 5.945], [5.212, 10.276, 5.86], [9.383, 9.387, 6.056], [0.608, 1.15, 12.769], [7.457, 6.236, 16.528], [4.732, 0.777, 13.162], [1.238, 4.073, 6.042], [2.177, 0.593, 8.655], [4.113, 4.438, 7.833], [7.693, 0.183, 12.701], [6.049, 7.687, 5.846], [2.866, 7.626, 10.818], [2.629, 0.649, 5.464], [8.385, 9.736, 10.133], [3.335, 1.532, 13.588], [6.734, 9.429, 7.846], [9.28, 9.691, 7.661], [1.032, 0.646, 7.532], [0.092, 7.732, 10.524], [3.528, 0.922, 10.867], [0.822, 4.927, 14.849], [10.432, 10.447, 5.363], [4.257, 4.004, 6.276], [10.193, 0.156, 11.822], [9.329, 5.939, 12.194], [0.985, 6.032, 16.017], [10.346, 1.746, 14.045], [0.467, 5.274, 8.674], [4.844, 0.279, 11.599], [8.716, 8.344, 12.147], [2.553, 6.545, 16.108], [6.55, 6.152, 6.159], [5.493, 9.865, 23.713], [7.959, 8.446, 22.37], [2.943, 9.989, 23.826], [3.347, 1.28, 18.24], [7.247, 1.103, 17.421], [0.236, 1.252, 21.829], [0.095, 4.896, 19.488], [10.466, 10.016, 23.869], [9.795, 1.442, 23.516], [4.146, 6.602, 19.791], [0.226, 8.264, 21.802], [1.44, 6.527, 19.973], [9.562, 4.78, 23.383], [0.824, 5.524, 17.588], [3.541, 3.06, 20.545], [6.429, 4.909, 18.741], [0.743, 2.995, 19.86], [0.229, 4.862, 21.698], [3.054, 6.646, 23.754], [7.983, 4.594, 22.199], [10.282, 1.189, 19.744], [0.558, 3.105, 23.662], [8.428, 6.472, 23.844], [6.714, 10.05, 22.143], [1.24, 8.308, 18.107], [9.183, 9.869, 20.178], [5.434, 4.967, 21.742], [2.736, 6.596, 18.263], [5.523, 1.39, 21.907], [2.631, 9.904, 18.322], [4.198, 8.328, 23.264], [1.888, 3.101, 22.137], [10.448, 9.224, 16.589], [2.711, 8.355, 21.85], [1.599, 10.052, 22.22], [10.027, 0.426, 17.86], [4.25, 1.142, 23.517], [7.47, 3.02, 18.328], [6.426, 10.243, 20.074], [9.62, 8.121, 23.421], [0.368, 6.532, 23.725], [5.375, 8.455, 21.68], [2.788, 4.893, 21.909], [3.887, 9.914, 19.964], [5.776, 1.832, 24.524], [4.706, 4.616, 19.823], [8.932, 4.462, 18.498], [8.645, 3.052, 24.225], [6.924, 6.42, 22.326], [7.729, 6.499, 18.587], [8.034, 0.962, 22.795], [5.632, 2.662, 19.125], [4.317, 5.029, 23.418], [7.84, 10.116, 18.594], [3.465, 4.722, 18.215], [9.149, 8.427, 18.009], [3.849, 8.347, 17.956], [3.474, 3.106, 23.587], [6.801, 6.952, 20.326], [3.234, 2.049, 15.082], [9.055, 9.682, 15.274], [5.546, 6.858, 23.7], [2.728, 1.237, 21.995], [1.681, 6.556, 22.155], [4.42, 1.38, 20.043], [1.288, 10.107, 20.019], [6.006, 4.385, 24.204], [3.25, 2.805, 12.553], [10.416, 8.301, 19.684], [7.026, 3.544, 16.379], [5.232, 8.345, 19.624], [6.835, 2.899, 23.285], [0.806, 4.869, 12.564], [2.047, 0.539, 13.237], [1.145, 1.984, 16.161], [7.751, 2.885, 10.666], [4.53, 2.975, 16.836], [0.061, 7.336, 15.682], [6.686, 8.4, 18.218], [5.158, 5.092, 15.55], [8.449, 7.366, 14.508], [1.049, 2.34, 11.662], [8.453, 1.867, 19.666], [7.449, 5.122, 14.225], [3.707, 5.858, 14.193], [8.059, 1.099, 14.768], [7.042, 4.78, 12.022], [9.953, 2.295, 9.713]]}, "run_times": ["melt and quench of 2 cells with the learned potential PET-MAD, 64 runs (160 atoms): 3,573 to 6,079 s each on 4 vCPUs (AMD EPYC, Intel Xeon).", "r²SCAN relaxation, 128 runs (160 atoms): 104 to 586 s each on 16 vCPUs (AMD EPYC, Intel Xeon).", "HSE06 single point, 4 runs (160 atoms): 405 to 635 s each on 16 vCPUs (AMD EPYC)."]}